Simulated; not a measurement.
{"series": "SiCl2N(C(CH3)(NCH3))(CH3)*, on the clean faces of conductors", "what_changes": "the face", "about": "These values are gathered from the members' own records, and the series may have further members that aren't given here. A pair of members is compared in the methods that have both. The methods disagree on it if two put it in opposite orders, each by more than any stated margin, and it's otherwise too close to tell if one is within that margin. Signs are counted likewise. A percentage is null where the mean size is within the margin. Agreement between methods doesn't show that they're right.", "quantities": [{"quantity": "the energy of 4 CH4(g) + 2 NH3(g) + SiH4(g) + 2 HCl(g) → SiCl2N(C(CH3)(NCH3))(CH3)* + 9.5 H2(g), in eV", "methods_and_checks": ["Plane-wave PAW DFT. rev-vdW-DF2 made the structures and vibrations, from starts that learned potentials proposed, and r²SCAN+rVV10, optB88-vdW and RPBE are single points on those structures. optB88-vdW is close kin to rev-vdW-DF2, so their agreement shows little, and RPBE has no dispersion, so it binds large fragments too weakly. A star marks what is adsorbed. Each fragment is alone in its cell on a clean face, where a film that grows is crowded and rough. Energies are electronic, with no zero-point energy unless they say so. Against 9 binding energies of H, O and small molecules on Ru, Rh and Ir, derived from measurements, the mean absolute error was 0.33 eV (29% of the mean size) in rev-vdW-DF2, 0.49 (43%) in r²SCAN+rVV10, 0.33 (29%) in optB88-vdW and 0.29 (25%) in RPBE. In rev-vdW-DF2, all of them were too strong. RPBE's error is mostly that of NH₃ and two alkanes, which it binds too weakly or not at all. In rev-vdW-DF2, 7 differences between them of over 0.2 eV (0.61 on average) were 25% off, and 100% had the right sign. So rev-vdW-DF2 missed our pass mark (0.2 eV and 25%, with differences under 50% off and 85% right in sign). Trends between faces are barely tested. No measured case had a halogen, a precursor or a large ligand, or was on Mo or a compound."], "members": [{"member": "CoSi₂(110)", "rev-vdW-DF2": 0.29, "r²SCAN+rVV10": 0.43, "optB88-vdW": 0.22, "RPBE": 3.63}, {"member": "CoSi₂(111)", "rev-vdW-DF2": 0.18, "r²SCAN+rVV10": 0.42, "optB88-vdW": 0.04, "RPBE": 3.18}, {"member": "CsCl-type RuSi(110)", "rev-vdW-DF2": 0.28, "r²SCAN+rVV10": 0.71, "optB88-vdW": -0.03, "RPBE": 3.24}, {"member": "IrSi(011)", "note": "In DFT 1 of its 5 starts didn't stay whole, and the lowest of those became CH3CNCH3* + SiCl2NCH3*, so this minimum may be a high and short-lived one, whose energy is no guide to how strongly the face binds it.", "rev-vdW-DF2": -0.57, "r²SCAN+rVV10": -0.45, "optB88-vdW": -0.73, "RPBE": 2.43}, {"member": "NiSi(010)", "rev-vdW-DF2": -0.07, "r²SCAN+rVV10": 0.11, "optB88-vdW": -0.21, "RPBE": 3.23}, {"member": "NiSi(111)", "rev-vdW-DF2": -0.05, "r²SCAN+rVV10": 0.21, "optB88-vdW": -0.19, "RPBE": 3.31}, {"member": "ScSi(010)", "rev-vdW-DF2": -0.43, "r²SCAN+rVV10": 0.11, "optB88-vdW": -0.75, "RPBE": 2.43}, {"member": "δ-Ni₂Si(100)", "rev-vdW-DF2": -0.12, "r²SCAN+rVV10": 0.11, "optB88-vdW": -0.28, "RPBE": 2.77}], "agreement": {"margin": 0.05, "all methods but RPBE": {"on_each_member's_sign": {"agree": 2, "disagree": 4, "too_close_to_tell": 2}, "on_each_pair's_order": {"agree": 20, "disagree": 2, "too_close_to_tell": 6}}, "all methods": {"on_each_member's_sign": {"agree": 1, "disagree": 5, "too_close_to_tell": 2}, "on_each_pair's_order": {"agree": 16, "disagree": 4, "too_close_to_tell": 8}}, "r²SCAN+rVV10 against rev-vdW-DF2": {"on_each_member's_sign": {"agree": 4, "disagree": 3, "too_close_to_tell": 1}, "on_each_pair's_order": {"agree": 22, "disagree": 0, "too_close_to_tell": 6}, "mean_difference": 0.267, "mean_absolute_difference_as_percent_of_the_mean_size": 107.5, "mean_absolute_difference_in_changes_between_members_as_percent_of_their_mean_size": 44.2}, "optB88-vdW against rev-vdW-DF2": {"on_each_member's_sign": {"agree": 5, "disagree": 0, "too_close_to_tell": 3}, "on_each_pair's_order": {"agree": 23, "disagree": 1, "too_close_to_tell": 4}, "mean_difference": -0.18, "mean_absolute_difference_as_percent_of_the_mean_size": 72.4, "mean_absolute_difference_in_changes_between_members_as_percent_of_their_mean_size": 25.5}, "RPBE against rev-vdW-DF2": {"on_each_member's_sign": {"agree": 3, "disagree": 4, "too_close_to_tell": 1}, "on_each_pair's_order": {"agree": 20, "disagree": 2, "too_close_to_tell": 6}, "mean_difference": 3.09, "mean_absolute_difference_as_percent_of_the_mean_size": 1241.7, "mean_absolute_difference_in_changes_between_members_as_percent_of_their_mean_size": 64.5}}}]}